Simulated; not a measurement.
{"formula": "C3H6N8Na2O4", "space_group": "P-1", "property": "electric field gradients and quadrupole couplings", "method": {"name": "r²SCAN+rVV10", "program": "dft", "known_error": "In our tests on 74 crystals, 83 quadrupole couplings of various elements lay typically 10% from the measured ones, and within 25% four times in five, though small ones can be far off."}, "notes": ["The gradients are for atoms at rest. Vzz is the tensor's principal value of largest size. A coupling is the size of eQVzz/h, for the isotope's tabulated quadrupole moment Q (Stone, IAEA, INDC(NDS)-0833, 2021). A site's number counts its element's sites in the structure's order.", "Our tests had no ²H, and no ¹⁴N in a molecule. Where water or a CH₃, NH₃ or NH₄ group turns, a measured coupling is an average, and can be far smaller.", "The remaining notes are on the crystal's structure and ground state.", "The gap in r²SCAN+rVV10 is typically 20 to 30% too narrow, by our tests."], "caution": "Some of these results are doubtful; see the notes after them.", "structure": {"cell": {"a": 6.444, "b": 8.655, "c": 9.048, "alpha": 103.14, "beta": 91.44, "gamma": 105.41}, "sites": [["Na", "2i", 0.0792, 0.2111, 0.0638], ["Na", "2i", 0.4181, 0.2713, 0.375], ["C", "2i", 0.1864, 0.0654, 0.718], ["C", "2i", 0.2177, 0.956, 0.5754], ["C", "2i", 0.2462, 0.2445, 0.7365], ["O", "2i", 0.1085, 0.0063, 0.8226], ["O", "2i", 0.1433, 0.3868, 0.3019], ["O", "2i", 0.2607, 0.7776, 0.0335], ["O", "2i", 0.3838, 0.1242, 0.1242], ["N", "2i", 0.1894, 0.7939, 0.5629], ["N", "2i", 0.2243, 0.7341, 0.4209], ["N", "2i", 0.227, 0.3455, 0.869], ["N", "2i", 0.2698, -0.0041, 0.4435], ["N", "2i", 0.2721, 0.8546, 0.3494], ["N", "2i", 0.289, 0.4945, 0.8457], ["N", "2i", 0.3195, 0.331, 0.6335], ["N", "2i", 0.3443, 0.4869, 0.7039], ["H", "2i", 0.0128, 0.3399, 0.3483], ["H", "2i", 0.1739, 0.5069, 0.3379], ["H", "2i", 0.2663, 0.6659, 0.9757], ["H", "2i", 0.2699, 0.784, 0.1436], ["H", "2i", 0.3391, 0.0045, 0.0908], ["H", "2i", 0.5016, 0.1576, 0.0619]], "relaxed_in": "r²SCAN+rVV10", "starting_structure": "a measured one from the Crystallography Open Database"}, "values": {"sites": {"Na1": {"Vzz_1e21_V_per_m2": 0.73, "asymmetry": 0.75, "Vzz_axis": "at 55° to its shortest bond (to O)", "isotope": "23Na", "quadrupole_coupling_size_MHz": 1.84, "highest_NQR_line_MHz": 1.0}, "Na2": {"Vzz_1e21_V_per_m2": -1.13, "asymmetry": 0.94, "Vzz_axis": "at 35° to its shortest bond (to O)", "isotope": "23Na", "quadrupole_coupling_size_MHz": 2.84, "highest_NQR_line_MHz": 1.62}, "C1": {"Vzz_1e21_V_per_m2": 4.32, "asymmetry": 0.19}, "C2": {"Vzz_1e21_V_per_m2": -1.22, "asymmetry": 0.57}, "C3": {"Vzz_1e21_V_per_m2": -1.09, "asymmetry": 0.33}, "O1": {"Vzz_1e21_V_per_m2": -17.5, "asymmetry": 0.05, "isotope": "17O", "quadrupole_coupling_size_MHz": 10.9, "highest_NQR_line_MHz": 3.25}, "O2": {"Vzz_1e21_V_per_m2": -13.0, "asymmetry": 0.84, "isotope": "17O", "quadrupole_coupling_size_MHz": 8.02, "highest_NQR_line_MHz": 2.18}, "O3": {"Vzz_1e21_V_per_m2": -11.7, "asymmetry": 0.88, "isotope": "17O", "quadrupole_coupling_size_MHz": 7.26, "highest_NQR_line_MHz": 1.96}, "O4": {"Vzz_1e21_V_per_m2": -13.9, "asymmetry": 0.8, "isotope": "17O", "quadrupole_coupling_size_MHz": 8.6, "highest_NQR_line_MHz": 2.35}, "N1": {"Vzz_1e21_V_per_m2": -8.53, "asymmetry": 0.27, "isotope": "14N", "quadrupole_coupling_size_MHz": 4.22, "highest_NQR_line_MHz": 3.44}, "N2": {"Vzz_1e21_V_per_m2": -8.62, "asymmetry": 0.47, "isotope": "14N", "quadrupole_coupling_size_MHz": 4.26, "highest_NQR_line_MHz": 3.7}, "N3": {"Vzz_1e21_V_per_m2": -8.89, "asymmetry": 0.19, "isotope": "14N", "quadrupole_coupling_size_MHz": 4.39, "highest_NQR_line_MHz": 3.5}, "N4": {"Vzz_1e21_V_per_m2": -8.86, "asymmetry": 0.26, "isotope": "14N", "quadrupole_coupling_size_MHz": 4.38, "highest_NQR_line_MHz": 3.57}, "N5": {"Vzz_1e21_V_per_m2": -8.45, "asymmetry": 0.55, "isotope": "14N", "quadrupole_coupling_size_MHz": 4.18, "highest_NQR_line_MHz": 3.7}, "N6": {"Vzz_1e21_V_per_m2": -8.24, "asymmetry": 0.53, "isotope": "14N", "quadrupole_coupling_size_MHz": 4.07, "highest_NQR_line_MHz": 3.6}, "N7": {"Vzz_1e21_V_per_m2": -9.01, "asymmetry": 0.19, "isotope": "14N", "quadrupole_coupling_size_MHz": 4.45, "highest_NQR_line_MHz": 3.55}, "N8": {"Vzz_1e21_V_per_m2": -8.85, "asymmetry": 0.51, "isotope": "14N", "quadrupole_coupling_size_MHz": 4.37, "highest_NQR_line_MHz": 3.83}, "H1": {"Vzz_1e21_V_per_m2": 3.39, "asymmetry": 0.13, "isotope": "2H", "quadrupole_coupling_size_MHz": 0.235, "highest_NQR_line_MHz": 0.183}, "H2": {"Vzz_1e21_V_per_m2": 3.44, "asymmetry": 0.12, "isotope": "2H", "quadrupole_coupling_size_MHz": 0.238, "highest_NQR_line_MHz": 0.186}, "H3": {"Vzz_1e21_V_per_m2": 2.7, "asymmetry": 0.12, "isotope": "2H", "quadrupole_coupling_size_MHz": 0.187, "highest_NQR_line_MHz": 0.146}, "H4": {"Vzz_1e21_V_per_m2": 3.26, "asymmetry": 0.12, "isotope": "2H", "quadrupole_coupling_size_MHz": 0.225, "highest_NQR_line_MHz": 0.176}, "H5": {"Vzz_1e21_V_per_m2": 3.86, "asymmetry": 0.12, "isotope": "2H", "quadrupole_coupling_size_MHz": 0.267, "highest_NQR_line_MHz": 0.208}, "H6": {"Vzz_1e21_V_per_m2": 3.53, "asymmetry": 0.15, "isotope": "2H", "quadrupole_coupling_size_MHz": 0.244, "highest_NQR_line_MHz": 0.192}}}, "ground_state": {"method": "r²SCAN+rVV10", "program": "dft", "energy_above_hull_meV_per_atom": 222, "magnetic_order": "none"}, "notes_on_the_results": {"notes": ["Where the asymmetry is near 1, Vzz's sign and axis say little."]}, "run_times": {"this_property": ["r²SCAN+rVV10 single point with electric field gradients (46 atoms, 80 k-points): 19 s on 16 vCPUs (AMD EPYC)."]}}